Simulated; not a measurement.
{"series": "Ions by the loss of F from SiF(NH2)ₙ, in the gas", "what_changes": "the number of NH2 ligands, n", "about": "These values are gathered from the members' own records, and the series may have further members that aren't given here. A pair of members is compared in the methods that have both. The methods disagree on it if two put it in opposite orders, each by more than any stated margin, and it's otherwise too close to tell if one is within that margin. Signs are counted likewise. A percentage is null where the mean size is within the margin. Agreement between methods doesn't show that they're right.", "quantities": [{"quantity": "the threshold at 0 K of dissociative attachment, with the electron on what is lost, in eV", "methods_and_checks": ["A threshold is the least energy that an electron has to bring for the parts at rest, with no barrier or resonance calculated, and a negative one means that the step gives out energy. Single points in PySCF, in a triple-zeta basis with diffuse functions (quadruple zeta for CCSD(T)), on ωB97X-D3(BJ) structures, with a shared spin–orbit shift and, unless the value is vertical, zero-point energy. A member may never have been made. Each ion has the lowest form that any start reached. Other isomers weren't searched for, and may lie lower. Thresholds of attachment aren't checked against measurements."], "members": [{"member": "e⁻ + SiF → Si + F⁻", "ωB97M-V": 2.8, "PBE0-D3(BJ)": 2.72, "r²SCAN-D4": 2.75, "B2GP-PLYP-D3(BJ)": 2.68, "CCSD(T)": 2.7}, {"member": "e⁻ + SiF(NH2) → Si(NH2) + F⁻", "ωB97M-V": 3.06, "PBE0-D3(BJ)": 2.89, "r²SCAN-D4": 2.93, "B2GP-PLYP-D3(BJ)": 2.92, "CCSD(T)": 2.99}, {"member": "e⁻ + SiF(NH2)2 → Si(NH2)2 + F⁻", "ωB97M-V": 1.06, "PBE0-D3(BJ)": 1.34, "r²SCAN-D4": 1.5, "B2GP-PLYP-D3(BJ)": 1.2, "CCSD(T)": 1.19}, {"member": "e⁻ + SiF(NH2)3 → Si(NH2)3 + F⁻", "ωB97M-V": 3.75, "PBE0-D3(BJ)": 3.55, "r²SCAN-D4": 3.58, "B2GP-PLYP-D3(BJ)": 3.64, "CCSD(T)": 3.75}], "agreement": {"margin": 0.05, "all methods": {"on_each_member's_sign": {"agree": 4, "disagree": 0}, "on_each_pair's_order": {"agree": 6, "disagree": 0}}, "PBE0-D3(BJ) against ωB97M-V": {"on_each_member's_sign": {"agree": 4, "disagree": 0}, "on_each_pair's_order": {"agree": 6, "disagree": 0}, "mean_difference": -0.0425, "mean_absolute_difference_as_percent_of_the_mean_size": 6.8, "mean_absolute_difference_in_changes_between_members_as_percent_of_their_mean_size": 18.4}, "r²SCAN-D4 against ωB97M-V": {"on_each_member's_sign": {"agree": 4, "disagree": 0}, "on_each_pair's_order": {"agree": 6, "disagree": 0}, "mean_difference": 0.0225, "mean_absolute_difference_as_percent_of_the_mean_size": 7.4, "mean_absolute_difference_in_changes_between_members_as_percent_of_their_mean_size": 22.9}, "B2GP-PLYP-D3(BJ) against ωB97M-V": {"on_each_member's_sign": {"agree": 4, "disagree": 0}, "on_each_pair's_order": {"agree": 6, "disagree": 0}, "mean_difference": -0.0575, "mean_absolute_difference_as_percent_of_the_mean_size": 4.8, "mean_absolute_difference_in_changes_between_members_as_percent_of_their_mean_size": 10.2}, "CCSD(T) against ωB97M-V": {"on_each_member's_sign": {"agree": 4, "disagree": 0}, "on_each_pair's_order": {"agree": 6, "disagree": 0}, "mean_difference": -0.01, "mean_absolute_difference_as_percent_of_the_mean_size": 2.8, "mean_absolute_difference_in_changes_between_members_as_percent_of_their_mean_size": 9.1}}}, {"quantity": "the threshold at 0 K of dissociative ionisation, in eV", "methods_and_checks": ["A threshold is the least energy that an electron has to bring for the parts at rest, with no barrier or resonance calculated, and a negative one means that the step gives out energy. Single points in PySCF, in a triple-zeta basis with diffuse functions (quadruple zeta for CCSD(T)), on ωB97X-D3(BJ) structures, with a shared spin–orbit shift and, unless the value is vertical, zero-point energy. A member may never have been made. Each ion has the lowest form that any start reached. Other isomers weren't searched for, and may lie lower. The check that follows covers only the members that are marked as within it. On 16 measured thresholds of dissociative ionisation (of halomethanes, three hydrides and three carbonyls), ωB97M-V is off by a mean of 0.25 eV (2.1%), which passes the limit of 3% that was set beforehand, as do its trends."], "members": [{"member": "e⁻ + SiF → Si⁺ + F + 2 e⁻", "ωB97M-V": 14.03, "PBE0-D3(BJ)": 14.14, "r²SCAN-D4": 14.33, "B2GP-PLYP-D3(BJ)": 14.03, "CCSD(T)": 14.16}, {"member": "e⁻ + SiF(NH2) → Si(NH2)⁺ + F + 2 e⁻", "ωB97M-V": 13.02, "PBE0-D3(BJ)": 13.07, "r²SCAN-D4": 13.24, "B2GP-PLYP-D3(BJ)": 13.06, "CCSD(T)": 13.16}, {"member": "e⁻ + SiF(NH2)2 → Si(NH2)2⁺ + F + 2 e⁻", "ωB97M-V": 12.67, "PBE0-D3(BJ)": 12.64, "r²SCAN-D4": 12.75, "B2GP-PLYP-D3(BJ)": 12.69, "CCSD(T)": 12.81}, {"member": "e⁻ + SiF(NH2)3 → Si(NH2)3⁺ + F + 2 e⁻", "ωB97M-V": 12.31, "PBE0-D3(BJ)": 12.19, "r²SCAN-D4": 12.33, "B2GP-PLYP-D3(BJ)": 12.29, "CCSD(T)": 12.44}], "agreement": {"margin": 0.05, "all methods": {"on_each_member's_sign": {"agree": 4, "disagree": 0}, "on_each_pair's_order": {"agree": 6, "disagree": 0}}, "PBE0-D3(BJ) against ωB97M-V": {"on_each_member's_sign": {"agree": 4, "disagree": 0}, "on_each_pair's_order": {"agree": 6, "disagree": 0}, "mean_difference": 0.0025, "mean_absolute_difference_as_percent_of_the_mean_size": 0.6, "mean_absolute_difference_in_changes_between_members_as_percent_of_their_mean_size": 14.0}, "r²SCAN-D4 against ωB97M-V": {"on_each_member's_sign": {"agree": 4, "disagree": 0}, "on_each_pair's_order": {"agree": 6, "disagree": 0}, "mean_difference": 0.155, "mean_absolute_difference_as_percent_of_the_mean_size": 1.2, "mean_absolute_difference_in_changes_between_members_as_percent_of_their_mean_size": 17.8}, "B2GP-PLYP-D3(BJ) against ωB97M-V": {"on_each_member's_sign": {"agree": 4, "disagree": 0}, "on_each_pair's_order": {"agree": 6, "disagree": 0}, "mean_difference": 0.01, "mean_absolute_difference_as_percent_of_the_mean_size": 0.2, "mean_absolute_difference_in_changes_between_members_as_percent_of_their_mean_size": 3.6}, "CCSD(T) against ωB97M-V": {"on_each_member's_sign": {"agree": 4, "disagree": 0}, "on_each_pair's_order": {"agree": 6, "disagree": 0}, "mean_difference": 0.135, "mean_absolute_difference_as_percent_of_the_mean_size": 1.0, "mean_absolute_difference_in_changes_between_members_as_percent_of_their_mean_size": 0.7}}}, {"quantity": "the threshold at 0 K of dissociative attachment, with the electron on what remains, in eV", "methods_and_checks": ["A threshold is the least energy that an electron has to bring for the parts at rest, with no barrier or resonance calculated, and a negative one means that the step gives out energy. Single points in PySCF, in a triple-zeta basis with diffuse functions (quadruple zeta for CCSD(T)), on ωB97X-D3(BJ) structures, with a shared spin–orbit shift and, unless the value is vertical, zero-point energy. A member may never have been made. Each ion has the lowest form that any start reached. Other isomers weren't searched for, and may lie lower. Thresholds of attachment aren't checked against measurements."], "members": [{"member": "e⁻ + SiF → Si⁻ + F", "ωB97M-V": 4.85, "PBE0-D3(BJ)": 4.5, "r²SCAN-D4": 4.52, "B2GP-PLYP-D3(BJ)": 4.78, "CCSD(T)": 4.64}, {"member": "e⁻ + SiF(NH2) → Si(NH2)⁻ + F", "note": "The singlet of Si(NH2)⁻ lies too close to its triplet to be sure of its spin.", "ωB97M-V": 6.47, "PBE0-D3(BJ)": 6.01, "r²SCAN-D4": 6.05, "B2GP-PLYP-D3(BJ)": 6.32, "CCSD(T)": 6.3}, {"member": "e⁻ + SiF(NH2)3 → Si(NH2)3⁻ + F", "ωB97M-V": 6.28, "PBE0-D3(BJ)": 6.17, "r²SCAN-D4": 6.31, "B2GP-PLYP-D3(BJ)": 6.33, "CCSD(T)": 6.29}], "agreement": {"margin": 0.05, "all methods": {"on_each_member's_sign": {"agree": 3, "disagree": 0}, "on_each_pair's_order": {"agree": 2, "disagree": 1}}, "PBE0-D3(BJ) against ωB97M-V": {"on_each_member's_sign": {"agree": 3, "disagree": 0}, "on_each_pair's_order": {"agree": 2, "disagree": 1}, "mean_difference": -0.307, "mean_absolute_difference_as_percent_of_the_mean_size": 5.2, "mean_absolute_difference_in_changes_between_members_as_percent_of_their_mean_size": 21.6}, "r²SCAN-D4 against ωB97M-V": {"on_each_member's_sign": {"agree": 3, "disagree": 0}, "on_each_pair's_order": {"agree": 2, "disagree": 1}, "mean_difference": -0.24, "mean_absolute_difference_as_percent_of_the_mean_size": 4.4, "mean_absolute_difference_in_changes_between_members_as_percent_of_their_mean_size": 27.8}, "B2GP-PLYP-D3(BJ) against ωB97M-V": {"on_each_member's_sign": {"agree": 3, "disagree": 0}, "on_each_pair's_order": {"agree": 2, "disagree": 0, "too_close_to_tell": 1}, "mean_difference": -0.0567, "mean_absolute_difference_as_percent_of_the_mean_size": 1.5, "mean_absolute_difference_in_changes_between_members_as_percent_of_their_mean_size": 12.3}, "CCSD(T) against ωB97M-V": {"on_each_member's_sign": {"agree": 3, "disagree": 0}, "on_each_pair's_order": {"agree": 2, "disagree": 0, "too_close_to_tell": 1}, "mean_difference": -0.123, "mean_absolute_difference_as_percent_of_the_mean_size": 2.2, "mean_absolute_difference_in_changes_between_members_as_percent_of_their_mean_size": 13.6}}}]}